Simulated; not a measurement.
{"series": "Water molecules in amorphous In–Ga–Zn oxide (In:Ga:Zn = 2:3:1)", "what_changes": "the site", "about": "These values are gathered from the members' own records, and the series may have further members that aren't given here. A pair of members is compared in the methods that have both. The methods disagree on it if two put it in opposite orders, each by more than any stated margin, and it's otherwise too close to tell if one is within that margin. Signs are counted likewise. A percentage is null where the mean size is within the margin. Agreement between methods doesn't show that they're right.", "quantities": [{"quantity": "the formation energy at charge 0, as two hydroxyls, in eV", "methods_and_checks": ["Plane-wave PAW DFT in our DFT code, in periodic amorphous cells of about 72 metal atoms that a learned potential quenched and r²SCAN relaxed. r²SCAN found the structures, and the hybrids are single points there. DD-PBE0 has 1/ε∞ of exact exchange, and HISS is a double range-separated hybrid. Each site is an O that was chosen beside its cell's widest void. \"HSE06, relaxed\" is no single point, but has each structure converged again in HSE06. At each charge DFT relaxed starting structures about the site. Where a first round of those gave a form of the wanted sort, with an even number of electrons, a learned potential proposed more. The lowest form of that sort was taken, which needn't be the lowest in the cell. Where hops were searched, it then settled, step by step, into any lower minimum that it reaches with its charge kept, either over less than 0.2 eV or, if that minimum is no hop away, by a way no higher than its lowest hop. The film wasn't annealed about it. Only the neutral molecule was searched, whole or split into two hydroxyls. For those, each H in turn was also tried on every O within 6 Å of the chosen one, so they needn't be neighbours. The first starts lay within about 3.5 Å of the chosen O, and were followed wherever they relaxed to. No dispersion correction was added, which would lower a molecule's energy in the film. Its turning and rattling are treated as harmonic vibrations, which is crude in a wide void. A formation energy counts from the free molecule at rest. A site that has no such form, as one that traps nothing, has no value. At 30 sites of ten such defects in three compositions, r²SCAN's search was repeated with up to twice the starts and other random shakes. Of their 55 forms, 51 kept their energy within 0.05 eV. The other four differed by 0.3 to 0.5 eV (20 to 35% of r²SCAN's mean gap), two each way, so a search can miss a lower form. In cells four times as large, relaxed again in r²SCAN at the lower cutoff and with no new search, 55 formation energies moved by 0.13 eV, and 39 levels by 0.12 (root mean squares; both about 9% of that gap). Those of charged added O, of two holes and of two trapped electrons moved by up to 0.5. At the same structures, 16 r²SCAN levels differed in VASP by 0.04 eV, and 47 formation energies by 0.08 (root mean squares; 3 and 6% of that gap). No energy or level of this defect in an amorphous film was compared with a measurement, so those and their trends with composition are unchecked. In crystals, the enthalpies of making Zn(OH)₂, GaOOH and In(OH)₃ from their metals' oxides and water vapour were compared with measured ones, at 298 K and with r²SCAN's harmonic modes. HSE06's were 20% off (0.14 eV for each H₂O; a root mean square), within our bar of 0.2 eV, DD-PBE0's 19%, HISS's 18% and r²SCAN's 6%. HSE06's changes between metals were off by 97% of the measured changes (0.2 eV), which misses our bar of 50%, mostly as it binds GaOOH's water too weakly. The other hybrids' were about as far off, and r²SCAN's by 25%."], "members": [{"member": "cell 1, site 120", "r²SCAN": -0.98, "HSE06": -0.63, "DD-PBE0": -0.68, "HISS": -0.77, "HSE06, relaxed": -0.65}, {"member": "cell 2, site 138", "r²SCAN": -0.54, "HSE06": -0.15, "DD-PBE0": -0.15, "HISS": -0.11, "HSE06, relaxed": -0.16}, {"member": "cell 3, site 113", "r²SCAN": -1.28, "HSE06": -1.08, "DD-PBE0": -1.16, "HISS": -1.42, "HSE06, relaxed": -1.04}, {"member": "cell 4, site 130", "r²SCAN": -0.98, "HSE06": -0.61, "DD-PBE0": -0.65, "HISS": -0.77, "HSE06, relaxed": -0.59}, {"member": "cell 5, site 73", "r²SCAN": -1.41, "HSE06": -1.03, "DD-PBE0": -1.04, "HISS": -0.97, "HSE06, relaxed": -1.03}, {"member": "cell 6, site 112", "r²SCAN": -1.81, "HSE06": -1.57, "DD-PBE0": -1.61, "HISS": -1.76, "HSE06, relaxed": -1.57}, {"member": "cell 7, site 109", "r²SCAN": -0.91, "HSE06": -0.55, "DD-PBE0": -0.6, "HISS": -0.69, "HSE06, relaxed": -0.54}, {"member": "cell 8, site 99", "r²SCAN": -0.99, "HSE06": -0.72, "DD-PBE0": -0.77, "HISS": -0.95, "HSE06, relaxed": -0.72}], "agreement": {"margin": 0.05, "all methods": {"on_each_member's_sign": {"agree": 8, "disagree": 0}, "on_each_pair's_order": {"agree": 22, "disagree": 1, "too_close_to_tell": 5}}, "HSE06 against r²SCAN": {"on_each_member's_sign": {"agree": 8, "disagree": 0}, "on_each_pair's_order": {"agree": 24, "disagree": 0, "too_close_to_tell": 4}, "mean_difference": 0.32, "mean_absolute_difference_as_percent_of_the_mean_size": 28.8, "mean_absolute_difference_in_changes_between_members_as_percent_of_their_mean_size": 19.0}, "DD-PBE0 against r²SCAN": {"on_each_member's_sign": {"agree": 8, "disagree": 0}, "on_each_pair's_order": {"agree": 23, "disagree": 1, "too_close_to_tell": 4}, "mean_difference": 0.28, "mean_absolute_difference_as_percent_of_the_mean_size": 25.2, "mean_absolute_difference_in_changes_between_members_as_percent_of_their_mean_size": 25.0}, "HISS against r²SCAN": {"on_each_member's_sign": {"agree": 8, "disagree": 0}, "on_each_pair's_order": {"agree": 23, "disagree": 1, "too_close_to_tell": 4}, "mean_difference": 0.183, "mean_absolute_difference_as_percent_of_the_mean_size": 19.6, "mean_absolute_difference_in_changes_between_members_as_percent_of_their_mean_size": 53.0}, "HSE06, relaxed against r²SCAN": {"on_each_member's_sign": {"agree": 8, "disagree": 0}, "on_each_pair's_order": {"agree": 23, "disagree": 0, "too_close_to_tell": 5}, "mean_difference": 0.325, "mean_absolute_difference_as_percent_of_the_mean_size": 29.2, "mean_absolute_difference_in_changes_between_members_as_percent_of_their_mean_size": 17.2}}}, {"quantity": "the formation energy at charge 0, as a whole molecule, in eV", "methods_and_checks": ["Plane-wave PAW DFT in our DFT code, in periodic amorphous cells of about 72 metal atoms that a learned potential quenched and r²SCAN relaxed. r²SCAN found the structures, and the hybrids are single points there. DD-PBE0 has 1/ε∞ of exact exchange, and HISS is a double range-separated hybrid. Each site is an O that was chosen beside its cell's widest void. \"HSE06, relaxed\" is no single point, but has each structure converged again in HSE06. At each charge DFT relaxed starting structures about the site. Where a first round of those gave a form of the wanted sort, with an even number of electrons, a learned potential proposed more. The lowest form of that sort was taken, which needn't be the lowest in the cell. Where hops were searched, it then settled, step by step, into any lower minimum that it reaches with its charge kept, either over less than 0.2 eV or, if that minimum is no hop away, by a way no higher than its lowest hop. The film wasn't annealed about it. Only the neutral molecule was searched, whole or split into two hydroxyls. For those, each H in turn was also tried on every O within 6 Å of the chosen one, so they needn't be neighbours. The first starts lay within about 3.5 Å of the chosen O, and were followed wherever they relaxed to. No dispersion correction was added, which would lower a molecule's energy in the film. Its turning and rattling are treated as harmonic vibrations, which is crude in a wide void. A formation energy counts from the free molecule at rest. A site that has no such form, as one that traps nothing, has no value. At 30 sites of ten such defects in three compositions, r²SCAN's search was repeated with up to twice the starts and other random shakes. Of their 55 forms, 51 kept their energy within 0.05 eV. The other four differed by 0.3 to 0.5 eV (20 to 35% of r²SCAN's mean gap), two each way, so a search can miss a lower form. In cells four times as large, relaxed again in r²SCAN at the lower cutoff and with no new search, 55 formation energies moved by 0.13 eV, and 39 levels by 0.12 (root mean squares; both about 9% of that gap). Those of charged added O, of two holes and of two trapped electrons moved by up to 0.5. At the same structures, 16 r²SCAN levels differed in VASP by 0.04 eV, and 47 formation energies by 0.08 (root mean squares; 3 and 6% of that gap). No energy or level of this defect in an amorphous film was compared with a measurement, so those and their trends with composition are unchecked. In crystals, the enthalpies of making Zn(OH)₂, GaOOH and In(OH)₃ from their metals' oxides and water vapour were compared with measured ones, at 298 K and with r²SCAN's harmonic modes. HSE06's were 20% off (0.14 eV for each H₂O; a root mean square), within our bar of 0.2 eV, DD-PBE0's 19%, HISS's 18% and r²SCAN's 6%. HSE06's changes between metals were off by 97% of the measured changes (0.2 eV), which misses our bar of 50%, mostly as it binds GaOOH's water too weakly. The other hybrids' were about as far off, and r²SCAN's by 25%."], "members": [{"member": "cell 1, site 120", "r²SCAN": -0.49, "HSE06": -0.18, "DD-PBE0": -0.21, "HISS": -0.27, "HSE06, relaxed": -0.18}, {"member": "cell 2, site 138", "r²SCAN": -0.6, "HSE06": -0.22, "DD-PBE0": -0.24, "HISS": -0.24}, {"member": "cell 3, site 113", "r²SCAN": -0.67, "HSE06": -0.35, "DD-PBE0": -0.38, "HISS": -0.44, "HSE06, relaxed": -0.33}, {"member": "cell 4, site 130", "r²SCAN": -0.44, "HSE06": -0.12, "DD-PBE0": -0.16, "HISS": -0.29, "HSE06, relaxed": -0.12}, {"member": "cell 5, site 73", "r²SCAN": -0.36, "HSE06": -0.03, "DD-PBE0": -0.05, "HISS": -0.1, "HSE06, relaxed": -0.03}, {"member": "cell 6, site 112", "r²SCAN": -0.91, "HSE06": -0.58, "DD-PBE0": -0.61, "HISS": -0.68, "HSE06, relaxed": -0.58}, {"member": "cell 7, site 109", "r²SCAN": -0.27, "HSE06": 0.04, "DD-PBE0": 0.0, "HISS": -0.06}, {"member": "cell 8, site 99", "r²SCAN": -0.58, "HSE06": -0.2, "DD-PBE0": -0.2, "HISS": -0.16, "HSE06, relaxed": -0.18}], "agreement": {"margin": 0.05, "all methods": {"on_each_member's_sign": {"agree": 6, "disagree": 0, "too_close_to_tell": 2}, "on_each_pair's_order": {"agree": 21, "disagree": 2, "too_close_to_tell": 5}}, "HSE06 against r²SCAN": {"on_each_member's_sign": {"agree": 6, "disagree": 0, "too_close_to_tell": 2}, "on_each_pair's_order": {"agree": 24, "disagree": 0, "too_close_to_tell": 4}, "mean_difference": 0.335, "mean_absolute_difference_as_percent_of_the_mean_size": 62.0, "mean_absolute_difference_in_changes_between_members_as_percent_of_their_mean_size": 13.3}, "DD-PBE0 against r²SCAN": {"on_each_member's_sign": {"agree": 6, "disagree": 0, "too_close_to_tell": 2}, "on_each_pair's_order": {"agree": 22, "disagree": 0, "too_close_to_tell": 6}, "mean_difference": 0.309, "mean_absolute_difference_as_percent_of_the_mean_size": 57.2, "mean_absolute_difference_in_changes_between_members_as_percent_of_their_mean_size": 19.2}, "HISS against r²SCAN": {"on_each_member's_sign": {"agree": 8, "disagree": 0}, "on_each_pair's_order": {"agree": 21, "disagree": 2, "too_close_to_tell": 5}, "mean_difference": 0.26, "mean_absolute_difference_as_percent_of_the_mean_size": 48.1, "mean_absolute_difference_in_changes_between_members_as_percent_of_their_mean_size": 41.8}, "HSE06, relaxed against r²SCAN": {"on_each_member's_sign": {"agree": 5, "disagree": 0, "too_close_to_tell": 1}, "on_each_pair's_order": {"agree": 13, "disagree": 0, "too_close_to_tell": 2}, "mean_difference": 0.338, "mean_absolute_difference_as_percent_of_the_mean_size": 58.8, "mean_absolute_difference_in_changes_between_members_as_percent_of_their_mean_size": 14.4}}}, {"quantity": "the energy of the lowest two hydroxyls over the lowest whole molecule's, in eV", "methods_and_checks": ["Plane-wave PAW DFT in our DFT code, in periodic amorphous cells of about 72 metal atoms that a learned potential quenched and r²SCAN relaxed. r²SCAN found the structures, and the hybrids are single points there. DD-PBE0 has 1/ε∞ of exact exchange, and HISS is a double range-separated hybrid. Each site is an O that was chosen beside its cell's widest void. \"HSE06, relaxed\" is no single point, but has each structure converged again in HSE06. At each charge DFT relaxed starting structures about the site. Where a first round of those gave a form of the wanted sort, with an even number of electrons, a learned potential proposed more. The lowest form of that sort was taken, which needn't be the lowest in the cell. Where hops were searched, it then settled, step by step, into any lower minimum that it reaches with its charge kept, either over less than 0.2 eV or, if that minimum is no hop away, by a way no higher than its lowest hop. The film wasn't annealed about it. Only the neutral molecule was searched, whole or split into two hydroxyls. For those, each H in turn was also tried on every O within 6 Å of the chosen one, so they needn't be neighbours. The first starts lay within about 3.5 Å of the chosen O, and were followed wherever they relaxed to. No dispersion correction was added, which would lower a molecule's energy in the film. Its turning and rattling are treated as harmonic vibrations, which is crude in a wide void. A formation energy counts from the free molecule at rest. A site that has no such form, as one that traps nothing, has no value. At 30 sites of ten such defects in three compositions, r²SCAN's search was repeated with up to twice the starts and other random shakes. Of their 55 forms, 51 kept their energy within 0.05 eV. The other four differed by 0.3 to 0.5 eV (20 to 35% of r²SCAN's mean gap), two each way, so a search can miss a lower form. In cells four times as large, relaxed again in r²SCAN at the lower cutoff and with no new search, 55 formation energies moved by 0.13 eV, and 39 levels by 0.12 (root mean squares; both about 9% of that gap). Those of charged added O, of two holes and of two trapped electrons moved by up to 0.5. At the same structures, 16 r²SCAN levels differed in VASP by 0.04 eV, and 47 formation energies by 0.08 (root mean squares; 3 and 6% of that gap). No energy or level of this defect in an amorphous film was compared with a measurement, so those and their trends with composition are unchecked. In crystals, the enthalpies of making Zn(OH)₂, GaOOH and In(OH)₃ from their metals' oxides and water vapour were compared with measured ones, at 298 K and with r²SCAN's harmonic modes. HSE06's were 20% off (0.14 eV for each H₂O; a root mean square), within our bar of 0.2 eV, DD-PBE0's 19%, HISS's 18% and r²SCAN's 6%. HSE06's changes between metals were off by 97% of the measured changes (0.2 eV), which misses our bar of 50%, mostly as it binds GaOOH's water too weakly. The other hybrids' were about as far off, and r²SCAN's by 25%."], "members": [{"member": "cell 1, site 120", "r²SCAN": -0.49, "HSE06": -0.46, "DD-PBE0": -0.48, "HISS": -0.5, "HSE06, relaxed": -0.46}, {"member": "cell 2, site 138", "r²SCAN": 0.05, "HSE06": 0.07, "DD-PBE0": 0.08, "HISS": 0.14}, {"member": "cell 3, site 113", "r²SCAN": -0.61, "HSE06": -0.73, "DD-PBE0": -0.79, "HISS": -0.99, "HSE06, relaxed": -0.72}, {"member": "cell 4, site 130", "r²SCAN": -0.54, "HSE06": -0.49, "DD-PBE0": -0.49, "HISS": -0.48, "HSE06, relaxed": -0.47}, {"member": "cell 5, site 73", "r²SCAN": -1.05, "HSE06": -1.01, "DD-PBE0": -0.99, "HISS": -0.87, "HSE06, relaxed": -1.0}, {"member": "cell 6, site 112", "r²SCAN": -0.9, "HSE06": -0.98, "DD-PBE0": -1.0, "HISS": -1.07, "HSE06, relaxed": -0.99}, {"member": "cell 7, site 109", "r²SCAN": -0.64, "HSE06": -0.59, "DD-PBE0": -0.6, "HISS": -0.63}, {"member": "cell 8, site 99", "r²SCAN": -0.41, "HSE06": -0.52, "DD-PBE0": -0.57, "HISS": -0.79, "HSE06, relaxed": -0.53}], "agreement": {"margin": 0.05, "all methods": {"on_each_member's_sign": {"agree": 7, "disagree": 0, "too_close_to_tell": 1}, "on_each_pair's_order": {"agree": 21, "disagree": 5, "too_close_to_tell": 2}}, "HSE06 against r²SCAN": {"on_each_member's_sign": {"agree": 7, "disagree": 0, "too_close_to_tell": 1}, "on_each_pair's_order": {"agree": 23, "disagree": 1, "too_close_to_tell": 4}, "mean_difference": -0.015, "mean_absolute_difference_as_percent_of_the_mean_size": 10.7, "mean_absolute_difference_in_changes_between_members_as_percent_of_their_mean_size": 22.1}, "DD-PBE0 against r²SCAN": {"on_each_member's_sign": {"agree": 7, "disagree": 0, "too_close_to_tell": 1}, "on_each_pair's_order": {"agree": 22, "disagree": 2, "too_close_to_tell": 4}, "mean_difference": -0.0312, "mean_absolute_difference_as_percent_of_the_mean_size": 13.4, "mean_absolute_difference_in_changes_between_members_as_percent_of_their_mean_size": 29.7}, "HISS against r²SCAN": {"on_each_member's_sign": {"agree": 7, "disagree": 0, "too_close_to_tell": 1}, "on_each_pair's_order": {"agree": 21, "disagree": 5, "too_close_to_tell": 2}, "mean_difference": -0.075, "mean_absolute_difference_as_percent_of_the_mean_size": 27.3, "mean_absolute_difference_in_changes_between_members_as_percent_of_their_mean_size": 65.4}, "HSE06, relaxed against r²SCAN": {"on_each_member's_sign": {"agree": 6, "disagree": 0}, "on_each_pair's_order": {"agree": 11, "disagree": 2, "too_close_to_tell": 2}, "mean_difference": -0.0283, "mean_absolute_difference_as_percent_of_the_mean_size": 11.8, "mean_absolute_difference_in_changes_between_members_as_percent_of_their_mean_size": 34.4}}}]}